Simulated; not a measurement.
{"formula": "La2Sn", "space_group": "Pnma", "property": "plasma frequency and Fermi velocity", "method": {"name": "r²SCAN", "program": "The DFT code and BoltzTraP2 26.3.1", "known_error": "In our tests on 28 metals, its plasma frequencies missed the measured ones by 13% in the median and were mostly too high, most of all in the magnets Fe and FeSn, at 1.7 and 2.6 times the measured."}, "notes": ["BoltzTraP2 interpolated the bands from 650 irreducible k-points. The sums over the Fermi surface are at 300 K, without spin–orbit coupling. The plasma frequency is Drude's, unscreened. All electrons are taken to have one mean free path λ, which isn't calculated. Correlations that make electrons heavier are left out."], "structure": {"cell": {"a": 7.149, "b": 5.088, "c": 10.76}, "sites": [["La", "4c", 0.0889, 0.25, 0.1988], ["La", "4c", 0.1721, 0.25, 0.5556], ["Sn", "4c", 0.1964, 0.25, 0.8741]], "relaxed_in": "r²SCAN", "starting_structure": "a calculated one from the Alexandria database"}, "values": {"plasma_frequency_eV": 1.79, "rms_fermi_velocity_1e5_m_per_s": 2.29, "resistivity_times_mean_free_path_1e-16_ohm_m2": 38.0, "lowest_plasma_frequency_eV": 1.7, "highest_plasma_frequency_eV": 1.9, "resistivity_times_mean_free_path_along_best_axis_1e-16_ohm_m2": 32.7, "resistivity_times_mean_free_path_along_worst_axis_1e-16_ohm_m2": 43.0}, "ground_state": {"method": "r²SCAN", "program": "dft", "energy_above_hull_meV_per_atom": 1, "magnetic_order": "none"}, "notes_on_the_results": {"notes": ["The plasma frequency is 1.90 eV along b, 1.76 along c and 1.70 along a, with a root mean square of 1.79. On their own k-mesh, these sums have 0.76 states per eV and atom at the Fermi level.", "The resistivity times λ is 32.7 × 10⁻¹⁶ Ω m² along b, 39.8 along c and 43.0 along a, with a harmonic mean of 38.0."]}, "run_times": {"this_property": ["r²SCAN single point with band energies, 7 runs (12 atoms, 120 k-points): from 15 s (bands at 48 k-points) to 57 s (bands at 650 k-points) on 16 vCPUs (AMD EPYC), summing to 4.0 min.", "BoltzTraP2, band interpolation and Boltzmann transport, 4 runs (12 atoms, 10 bands): from 3 s (48 irreducible k-points) to 6 s (245 irreducible k-points) on 4 vCPUs (Intel Xeon), summing to 17 s.", "Together these used 66 vCPU-minutes."]}}